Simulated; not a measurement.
{"formula": "RaBi2F8", "space_group": "C2/m", "property": "Bader charges", "method": {"name": "r²SCAN, with Bader's analysis of the density", "program": "our DFT code", "known_error": "In our tests on over 100 crystals, our DFT code's and VASP's mean charges of an element differed by 0.01 e in the median, and by about 0.3 e at most, in perchlorates, where our DFT code's match a calculation with all the electrons."}, "notes": ["A Bader charge is not an oxidation state: in a salt it's usually smaller, and in an alloy it also counts how the atoms share the space.", "Our own script averages the atoms' charges, and gives any maximum of the density on a bond between two like atoms of a non-metal or metalloid to those atoms.", "The values leave out spin–orbit coupling.", "The remaining notes are on the crystal's structure and ground state.", "Nearly all the compounds of Ra from which the hull is built are copies of like elements' compounds, so a missing competing phase is likelier than usual.", "Without spin–orbit coupling, the gap in r²SCAN of a compound of Pb, Bi or Po can be far wider than the real one, as it is in PbTe and Bi₂Te₃.", "With spin–orbit coupling a gap in r²SCAN is usually too narrow, so it needn't be nearer the real one than the gap without."], "values": {"mean_charges_e": {"Ra": 1.79, "Bi": 2.28, "F": -0.79}, "mean_basin_volumes_Å3": {"Ra": 26.7, "Bi": 16.0, "F": 14.2}}, "structure": {"cell": {"a": 7.224, "b": 10.941, "c": 4.418, "beta": 99.84}, "sites": [["Ra", "2a", 0, 0, 0], ["Bi", "4h", 0, 0.3247, 0.5], ["F", "4g", 0, 0.2569, 0], ["F", "4i", 0.3906, 0, 0.2181], ["F", "8j", 0.1862, 0.138, 0.5603]], "relaxed_in": "r²SCAN", "starting_structure": "a guess, made by putting other elements into another crystal's structure, with its cell estimated from like compounds, by learned potentials and a fit to DFT's volumes"}, "ground_state": {"method": "r²SCAN", "program": "our DFT code", "energy_above_hull_meV_per_atom": 0, "magnetic_order": "none"}, "run_times": {"this_property": ["Our DFT code, r²SCAN single point with Bader charges (11 atoms, 224 k-points): 40 s on 4 vCPUs (Intel Xeon)."]}}